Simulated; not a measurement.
{"formula": "PdAg4Au5", "space_group": "P-1", "property": "electric field gradients and quadrupole couplings", "method": {"name": "r²SCAN", "program": "our DFT code", "known_error": "These runs use's own PAW data, which differ from the ground state's."}, "notes": ["The gradients are for atoms at rest. Vzz is the tensor's principal value of largest size. A coupling is the size of eQVzz/h, for the isotope's tabulated quadrupole moment Q (Stone, IAEA, INDC(NDS)-0833, 2021). A site's number counts its element's sites in the structure's order.", "Spin–orbit coupling is left out, which can move the gradients at and beside Au. In our tests it moved some heavy elements' by next to nothing, and Bi's in Bi₂Se₃ by over half."], "caution": "Some of these results are doubtful; see the notes after them.", "structure": {"cell": {"a": 5.001, "b": 5.019, "c": 7.65, "alpha": 70.88, "beta": 70.91, "gamma": 80.5}, "sites": [["Pd", "1a", 0, 0, 0], ["Ag", "2i", 0.0994, 0.5018, 0.2981], ["Ag", "2i", 0.297, 0.4994, 0.9019], ["Au", "1h", 0.5, 0.5, 0.5], ["Au", "2i", 0.1982, 0.9989, 0.6039], ["Au", "2i", 0.4005, 0.0007, 0.1967]], "relaxed_in": "r²SCAN", "starting_structure": "a calculated one from the Alexandria database"}, "values": {"sites": {"Pd": {"Vzz_1e21_V_per_m2": 1.98, "asymmetry": 0.3, "isotope": "105Pd", "quadrupole_coupling_size_MHz": 31.5, "highest_NQR_line_MHz": 9.3}, "Ag1": {"Vzz_1e21_V_per_m2": -2.53, "asymmetry": 0.46}, "Ag2": {"Vzz_1e21_V_per_m2": -3.09, "asymmetry": 0.36}, "Au1": {"Vzz_1e21_V_per_m2": -6.5, "asymmetry": 0.24, "Vzz_axis": "at 86° to its shortest bond (to Ag)", "isotope": "197Au", "quadrupole_coupling_size_MHz": 86.0, "highest_NQR_line_MHz": 43.4}, "Au2": {"Vzz_1e21_V_per_m2": 5.12, "asymmetry": 0.25, "Vzz_axis": "at 80° to its shortest bond (to Pd)", "isotope": "197Au", "quadrupole_coupling_size_MHz": 67.7, "highest_NQR_line_MHz": 34.2}, "Au3": {"Vzz_1e21_V_per_m2": 7.47, "asymmetry": 0.2, "Vzz_axis": "at 81° to its shortest bond (to Au)", "isotope": "197Au", "quadrupole_coupling_size_MHz": 98.8, "highest_NQR_line_MHz": 49.7}}}, "ground_state": {"method": "r²SCAN", "program": "our DFT code", "energy_above_hull_meV_per_atom": 13, "magnetic_order": "none"}, "notes_on_the_results": {"notes": ["At Au2, a coarser mesh of k-points changes the gradient by 6%.", "By Löwdin's projections in our DFT code, Au1's d orbitals hold 9.80 electrons, and dxy + dx²−y² − (dxz + dyz)/2 − dz² is +0.01, with z along the axis of Vzz; Au2's d orbitals hold 9.78 electrons, and dxy + dx²−y² − (dxz + dyz)/2 − dz² is −0.01, with z along the axis of Vzz; Au3's d orbitals hold 9.78 electrons, and dxy + dx²−y² − (dxz + dyz)/2 − dz² is −0.01, with z along the axis of Vzz. These counts move charge from anions to cations, so they compare only between sites with like neighbours, and to about 0.03 electron. A positive imbalance makes Vzz more positive, but uneven p orbitals, which aren't counted, often outweigh it.", "The gradient at Pd is what is left of large parts that cancel. In our repeats of gradients over 0.3 × 10²¹ V/m² that passed our other checks, our DFT code's and VASP's sizes differed by over a quarter at 3 of 36 sites of Pd.", "The gradient at Au1, Au2 and Au3 is less sure than the known error says. Those of linear gold(I) were 11 to 38% too small, and those of square-planar gold(III) up to 1.9 mm/s off, most of all where the measured one is near zero.", "At Pd, Ag1 and Ag2, a coarser mesh of k-points may change the gradient by up to a quarter, or by 0.04 × 10²¹ V/m² where it is small.", "The remaining notes are on the crystal's structure and ground state.", "Another structure of this formula, one from Alexandria in space group P4/mmm, lies 8 meV per atom below the crystal."]}, "run_times": {"this_property": ["Our DFT code, r²SCAN single point with electric field gradients (10 atoms, 2,560 k-points): 83 s on 16 vCPUs (Intel Xeon).", "Our DFT code, r²SCAN single point with electric field gradients on a coarser k-mesh as a check (10 atoms, 1,120 k-points): 92 s on 16 vCPUs (Intel Xeon).", "Our DFT code, r²SCAN single point (10 atoms, 540 k-points): 19 s on 16 vCPUs (AMD EPYC).", "Together these used 52 vCPU-minutes."]}}